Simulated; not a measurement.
{"formula": "KCrP2S7", "space_group": "C2", "property": "magnetic ground state among collinear orders", "method": {"name": "r²SCAN", "program": "dft", "known_error": "On insulators without a U in our tests, it told rightly whether a magnet has a net moment or is an antiferromagnet in 124 of 135, missed measured ordered moments by 0.4 μB on average, and gave an order to 9 of 22 that really have none. Its competing phases and elements may have used one too. Put on one zero, their energies agreed within 0.13 meV per atom in nine of ten, but about one magnetic run in fifty ended in another state."}, "notes": ["The moments are spins alone, and a site's is that within a sphere whose radius is about 0.4 of its atom's shortest bond."], "caution": "Some of these results are doubtful; see the notes after them.", "values": {"magnetic_order": "antiferromagnetic", "kind_of_order_is_decided_in_this_method": true, "net_moment_μB_per_formula_unit": 0.0, "site_moments_μB": {"Cr": [2.72, -2.72]}, "list_of_orders": [{"order": "the ground state's order (spins opposed in none of the Cr–Cr pairs at 6.41 Å and all at 6.47 Å)", "energy_meV_per_magnetic_atom": -6.0}, {"order": "spins opposed in all of the Cr–Cr pairs at 6.41 Å and all at 6.47 Å", "energy_meV_per_magnetic_atom": -5.6}, {"order": "spins opposed in none of the Cr–Cr pairs at 6.41 Å and half at 6.47 Å", "energy_meV_per_magnetic_atom": -3.9}, {"order": "spins opposed in all of the Cr–Cr pairs at 6.41 Å and half at 6.47 Å", "energy_meV_per_magnetic_atom": -3.4}, {"order": "parallel spins", "energy_meV_per_magnetic_atom": 0}]}, "structure": {"cell": {"a": 8.581, "b": 9.698, "c": 6.406, "beta": 97.12}, "sites": [["K", "2a", 0, 0, 0], ["Cr", "2b", 0, 0.3949, 0.5], ["P", "4c", 0.2028, 0.7406, 0.5777], ["S", "2b", 0, 0.8685, 0.5], ["S", "4c", 0.1476, 0.5666, 0.7236], ["S", "4c", 0.1629, 0.3664, 0.2215], ["S", "4c", 0.1794, 0.2249, 0.6754]], "relaxed_in": "r²SCAN", "starting_structure": "a measured one from the Crystallography Open Database"}, "ground_state": {"method": "r²SCAN", "program": "dft", "energy_above_hull_meV_per_atom": 0}, "notes_on_the_results": {"notes": ["By their coarse meshes of k-points, the list's energies can be several meV off.", "Spins are parallel out to 6.41 Å, and opposed in all of the Cr–Cr pairs at 6.47 Å and in none at 8.58 Å. The spins form alternating (010) layers, 4.8 Å apart. With its spins parallel, the net moment is 3.00 μB per formula unit, which counts the spin outside the spheres too.", "This is the lowest state found from seven collinear starts. The list's distances and energies, per Cr, are from rougher runs with fewer k-points, on the structure relaxed from parallel spins. With the full k-points, and relaxed only where that promised a gain, this state lies 6.0 meV per Cr below parallel spins. Relaxing this order promised next to no gain, so its structure is the one to which the parallel start relaxed. The list leaves out further states, from +0.4 up.", "Without a U, the gap in r²SCAN of a compound with moments on an open d shell can be several times too narrow."]}}